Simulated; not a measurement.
{"formula": "Ca2NiCuGa", "space_group": "Imm2", "property": "plasma frequency and Fermi velocity", "method": {"name": "r²SCAN", "program": "The DFT code and BoltzTraP2 26.3.1", "known_error": "In our tests on 28 metals, its plasma frequencies missed the measured ones by 13% in the median and were mostly too high, most of all in the magnets Fe and FeSn, at 1.7 and 2.6 times the measured."}, "notes": ["BoltzTraP2 interpolated the bands from 903 irreducible k-points. The sums over the Fermi surface are at 300 K, without spin–orbit coupling. The plasma frequency is Drude's, unscreened. All electrons are taken to have one mean free path λ, which isn't calculated. Correlations that make electrons heavier are left out."], "values": {"plasma_frequency_eV": 4.37, "rms_fermi_velocity_1e5_m_per_s": 5.05, "resistivity_times_mean_free_path_1e-16_ohm_m2": 14.5, "lowest_plasma_frequency_eV": 2.38, "highest_plasma_frequency_eV": 6.56, "resistivity_times_mean_free_path_along_best_axis_1e-16_ohm_m2": 7.18, "resistivity_times_mean_free_path_along_worst_axis_1e-16_ohm_m2": 34.6}, "structure": {"cell": {"a": 4.185, "b": 9.048, "c": 5.253}, "sites": [["Ca", "4d", 0, 0.3076, 0], ["Ni", "2a", 0, 0, 0.2442], ["Cu", "2a", 0, 0, 0.7485], ["Ga", "2b", 0, 0.5, 0.5121]], "relaxed_in": "r²SCAN", "starting_structure": "a calculated one from the Open Quantum Materials Database"}, "ground_state": {"method": "r²SCAN", "program": "dft", "energy_above_hull_meV_per_atom": 17, "magnetic_order": "none"}, "notes_on_the_results": {"notes": ["The plasma frequency is 6.56 eV along a, 2.95 along c and 2.38 along b, with a root mean square of 4.37. On their own k-mesh, these sums have 0.57 states per eV and atom at the Fermi level.", "The resistivity times λ is 7.18 × 10⁻¹⁶ Ω m² along a, 25.6 along c and 34.6 along b, with a harmonic mean of 14.5."]}, "run_times": {"this_property": ["r²SCAN single point with band energies, 4 runs (5 atoms, 576 k-points): from 21 s (bands at 130 k-points) to 48 s (bands at 320 k-points) on 4 vCPUs (AMD EPYC), summing to 2.5 min.", "r²SCAN single point with band energies (5 atoms, 576 k-points, bands at 903 k-points): 16 s on 16 vCPUs (AMD EPYC).", "BoltzTraP2, band interpolation and Boltzmann transport, 3 runs (5 atoms, 4 bands): from 6 s (130 irreducible k-points) to 12 s (903 irreducible k-points) on 4 vCPUs (AMD EPYC), summing to 24 s.", "Together these used 16 vCPU-minutes."]}}